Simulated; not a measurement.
{"formula": "C16H40CuN14", "space_group": "I4/m", "property": "relaxed structure and formation energy", "method": {"name": "r²SCAN+rVV10", "program": "dft", "known_error": "On molecular and organic crystals with hydrogen in our tests, none with a Hubbard U, it put 14 formation energies 0.1 eV per atom below their measured enthalpies, and made volumes 5% too small, on average. Its competing phases and elements may have used any of our builds. Put on one zero, their energies agreed within 0.13 meV per atom in nine of ten, but about one magnetic run in fifty ended in another state."}, "notes": ["The hull is built from a list of measured and predicted phases of these elements, in the same method. Most of those were relaxed by a learned potential and then loosely by DFT, which in a few left the potential's cell as it was.", "In our tests the cohesive energies of 22 transition metals missed by 0.4 eV per atom on average, and a compound carries its elements' errors in proportion.", "The formation energy leaves out zero-point energy, which matters with so much hydrogen.", "The cohesive energy is relative to free atoms, and not to free molecules.", "An organic compound can lie far above the hull and still keep, since its bonds change only over high barriers.", "The groups are judged by their atoms' distances, and leave out bonds to metals.", "A label such as C1 counts that element's sites, in the structure's order.", "The formation energy is relative to fcc Cu, graphite, N₂ molecules and H₂ molecules.", "Our list of phases has no other structure of this formula, so none was compared.", "r²SCAN makes azides too stable beside N₂. In our tests without dispersion, 11 metal azides all came out below their measured formation enthalpies (Gray and Waddington, 1956, Proc. R. Soc. Lond. A 235, 106), by 0.5 to 1.1 eV for each N₃ group. So an azide can seem stable though the real one would release energy by giving off N₂.", "Without a U, the gap in r²SCAN+rVV10 of a compound with moments on an open d shell can be several times too narrow.", "r²SCAN+rVV10 can choose the wrong magnetic order, or give one to a crystal that really has none."], "caution": "Some of these results are doubtful; see the notes after them.", "values": {"formation_energy_eV_per_atom": -0.037, "energy_above_hull_meV_per_atom": 238, "cohesive_energy_eV_per_atom": 4.09, "band_gap_eV": 1.16, "gap_is_direct": false, "least_direct_gap_eV": 1.78, "density_g_per_cm3": 1.33, "volume_Å3_per_atom": 8.67, "magnetic_order": "ferromagnetic", "kind_of_order_is_decided_in_this_method": false, "net_moment_μB_per_formula_unit": 1.0, "covalent_groups_of_non_metals_per_formula_unit": {"C8H20N": 2, "N3": 4}, "dimensions_of_bonding": 0, "is_polar": false, "nearest_neighbours_Å": {"C–H": 1.09, "N–N": 1.16, "C–N": 1.52, "Cu–N": 1.97}, "neighbours": {"Cu": "4 N at 1.97 Å [CuN₄ square]", "C1": "2 H at 1.09 Å (108° apart), 1 C at 1.51 Å and 1 N at 1.52 Å (C–C–N 115°)", "C2": "3 H at 1.09 Å and 1 C at 1.51 Å", "N1": "4 C at 1.52 Å", "N2": "1 N at 1.19 Å and 1 Cu at 1.97 Å (N–N–Cu 123°)", "N3": "2 N at 1.16 and 1.19 Å (177° apart)", "N4": "1 N at 1.16 Å", "H1, H2, H3, H4 and H5": "1 C at 1.09 Å"}, "lowest_mixture_of_other_formulas": [{"formula": "NH3", "space_group": "P2_13", "share_of_atoms": 0.732, "formation_energy_eV_per_atom": -0.365, "structure_is_from": "the Materials Project"}, {"formula": "C", "share_of_atoms": 0.218}, {"formula": "C3H6N6", "space_group": "P2_1/c", "share_of_atoms": 0.035, "formation_energy_eV_per_atom": -0.23}, {"formula": "Cu", "share_of_atoms": 0.014}], "energy_above_that_mixture_meV_per_atom": 238}, "structure": {"cell": {"a": 10.243, "c": 11.731}, "sites": [["Cu", "2a", 0, 0, 0], ["C", "16i", 0.031, 0.3862, 0.328], ["C", "16i", 0.0622, 0.2593, 0.2683], ["N", "4d", 0, 0.5, 0.25], ["N", "8h", 0.0703, 0.8209, 0], ["N", "8h", 0.1845, 0.7979, 0], ["N", "8h", 0.2307, 0.294, 0], ["H", "16i", 0.019, 0.778, 0.2179], ["H", "16i", 0.0536, 0.6253, 0.3835], ["H", "16i", 0.0849, 0.1879, 0.3344], ["H", "16i", 0.081, 0.6126, 0.1196], ["H", "16i", 0.1471, 0.2674, 0.2126]], "relaxed_in": "r²SCAN+rVV10", "before_relaxation": {"source": "a measured one from the Crystallography Open Database", "space_group": "I4/m", "cell": {"a": 10.487, "c": 12.084}, "sites": [["Cu", "2a", 0, 0, 0], ["C", "16i", 0.0277, 0.3877, 0.3259], ["C", "16i", 0.0567, 0.2636, 0.2684], ["N", "4d", 0, 0.5, 0.25], ["N", "8h", 0.0727, 0.8263, 0], ["N", "8h", 0.1834, 0.8035, 0], ["N", "8h", 0.225, 0.2885, 0], ["H", "16i", 0.0149, 0.7608, 0.2236], ["H", "16i", 0.0453, 0.625, 0.3738], ["H", "16i", 0.0728, 0.1987, 0.3227], ["H", "16i", 0.0904, 0.5997, 0.1275], ["H", "16i", 0.1305, 0.2739, 0.2223]]}}, "measured": ["Measured at an unlisted temperature: a = 10.487 Å and c = 12.084 Å (Inorganic Chemistry, 2005; COD 4309474). The relaxed volume is 7.4% smaller. In the measured cell, the relaxed fractional coordinates put every atom but H within 0.09 Å of its measured place, and every H within 0.23 Å. A measured place of H is often rough, above all where it was found with X-rays, which hardly see H and put it too near the atom that it is bonded to."], "notes_on_the_results": {"notes": ["DFT reaches this structure both by itself and after a learned potential has taken the relaxation's first steps. No distortion of lower symmetry was looked for, except any that an order of spins or orbitals brings, so the crystal may be unstable against one.", "Its volume ends 7% smaller than in the measured structure from which it began. The calculation leaves out thermal and zero-point expansion.", "The strongest bonds, judged by their lengths, form separate C₈H₂₀N and CuN₁₂ groups, and the shortest contact between those is H–H at 2.31 Å. That joins two of one kind of part, and not parts of different kinds. Between atoms other than H it is C–N at 3.38 Å.", "The magnetic order is undecided, since the lowest states are too close to rank with confidence. The spins lie 9.3 Å or more apart and hardly couple, so they would be paramagnetic at all but the lowest temperatures.", "The band gap runs from the top of the valence bands at the zone-boundary point k = (0, 0, 1) in the majority spin to the bottom of the conduction bands at the zone-boundary point k = (0.5, 0.5, 0) in the other. The least direct gap within one spin lies at the zone-boundary point k = (0.5, 0.5, 0). Here k is in the reciprocal axes of the conventional cell."]}, "run_times": {"relaxation_and_ground_state": ["The learned potential PET-MAD, first guess at the structure, which DFT may not use (71 atoms): 26 s on 4 vCPUs (Intel Xeon).", "r²SCAN+rVV10 single point, 6 runs: from 6 s (71 atoms, 16 k-points, light settings) to 20 s (142 atoms, 8 k-points, spin-polarised, light settings) on 16 vCPUs (AMD EPYC), summing to 63 s.", "r²SCAN+rVV10 relaxation, 4 runs (spin-polarised): from 20 s (71 atoms, 2×2×2 k-mesh, 7 steps) to 39 s (142 atoms, 32 k-points, 2 steps) on 16 vCPUs (AMD EPYC), summing to 1.9 min.", "r²SCAN+rVV10 single point with band energies, 2 runs (71 atoms, 4×4×4 k-mesh, spin-polarised): 19 s (bands at 9 k-points) and 30 s (bands at 27 k-points) on 16 vCPUs (AMD EPYC).", "Together these used 61 vCPU-minutes."]}}